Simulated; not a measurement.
{"material": "amorphous In₇₇Ge₁₅Al₈ oxide", "family": "amorphous oxide semiconductors", "design": {"base": "In", "second": "Al", "second_percent": 8, "third": "Ge", "third_percent": 15, "fourth": null, "fourth_percent": 0}, "nominal_atomic_percent": {"Al": 3.11, "Ge": 5.83, "In": 29.9, "O": 61.17}, "method": "One cell of this glass, which learned potentials quenched from the melt and DFT then relaxed. One cell's values scatter about the glass's. Springs kept the hot anions from pairing. So fast a quench leaves more disorder than a real glass has, and the composition may really crystallise or unmix. VASP then calculated the cells in r²SCAN+rVV10 at one k-point, without spin. A cell counts as relaxed if no force is over 0.15 eV/Å. A learned potential proposes how the ions follow a strain or a field, and directions in which it slides are pinned. That can leave one cell's modulus a fifth too high. The moduli are Voigt's averages, an upper bound. Neighbours are counted within 1.32 times the cation's usual distance to its three nearest anions, and their means are over the cations. The mean bond length averages each kind of bond's median. The formation energy is from the elements' crystals and molecules, whose runs had their own cutoff and k-meshes, with no correction. The electrons' responses are plain r²SCAN's. The spectrum is of independent electrons on a finer mesh, with the empty bands raised by HSE06's shift. Tauc's line is fitted where α is 30,000 to 200,000 per cm, and no gap is given where it ends well below the cells' lowest transitions. The index is at 633 nm, from ε∞ in a finite field, with that spectrum's dispersion.", "check_against_measurements": {"summary": "Against measurements on dense films and bulk glasses of oxides and oxynitrides, this method's mean error, and its root-mean-square error in a change, were: density 1% low and 5% (45 cases); Young's modulus 18% low and 21% (29 cases); index 1% high and 3% (34 cases); dielectric constant κ 3% low and 37% (76 cases); Tauc gap 13% low and 23% (31 cases, and 1 with no value). Over amorphous materials of all sorts, they were 1% high and 2% for 50 bond lengths, and 1% high and 13% for 53 coordination numbers. No formation energy or thermal conductivity was compared.", "properties": {"density": {"bar": "met", "least_change_taken_as_resolved": "12%"}, "Young's modulus": {"bar": "missed, with an error in a change of 21% (23% among films), against a bar of 11% and 64% for predicting no change", "least_change_taken_as_resolved": "26%"}, "refractive index": {"bar": "missed, with an error in a change of 4.1% among films, against a bar of 3.5% and 19% for predicting no change", "least_change_taken_as_resolved": "7%"}, "dielectric constant κ": {"bar": "missed, with an error in a change of 37% (45% among films), against a bar of 15% and 90% for predicting no change", "least_change_taken_as_resolved": "57%"}, "mean bond length": {"bar": "missed, with an error in a change of 2.7% among films, against a bar of 2% and 22% for predicting no change", "least_change_taken_as_resolved": "4%"}, "mean coordination number": {"bar": "missed, with an error in a change of 13% (15% among films), against a bar of 10% and 69% for predicting no change", "least_change_taken_as_resolved": "17%"}}}, "atoms_in_the_cell": {"Al": 3, "Ge": 6, "In": 31, "O": 63}, "density_g_per_cm3": 6.392, "youngs_modulus_gpa": 101.569, "mean_coordination": 5.6, "mean_bond_length_angstrom": 2.107, "formation_energy_ev_per_atom": -1.903, "bulk_modulus_gpa": 98.655, "shear_modulus_gpa": 38.229, "failures": [], "structure_from_the_learned_potential": {"cubic_cell_side_angstrom": 11.014, "positions_angstrom": {"Al": [[3.199, 3.137, 5.286], [0.057, 5.948, 9.067], [10.859, 7.993, 4.174]], "Ge": [[2.642, 1.863, 0.021], [4.348, 2.643, 7.719], [8.402, 5.36, 3.714], [6.585, 0.348, 0.919], [1.465, 8.82, 10.061], [10.947, 1.775, 3.831]], "In": [[7.963, 5.822, 0.313], [5.848, 3.268, 10.961], [8.782, 6.286, 6.884], [4.469, 1.737, 2.852], [6.713, 0.172, 8.628], [2.31, 10.54, 5.069], [10.858, 6.631, 1.262], [3.601, 10.258, 8.144], [8.949, 9.486, 1.724], [5.42, 7.857, 5.9], [9.165, 0.798, 6.732], [2.924, 6.402, 8.219], [6.894, 3.306, 5.816], [5.977, 5.565, 8.64], [5.537, 0.141, 5.559], [2.456, 7.56, 3.556], [10.568, 3.445, 0.601], [5.309, 5.92, 2.734], [1.961, 4.564, 3.249], [2.804, 5.288, 0.13], [8.305, 9.1, 5.4], [1.456, 10.308, 1.881], [5.083, 9.133, 2.88], [10.141, 0.527, 10.15], [1.383, 1.579, 8.217], [8.577, 8.534, 9.653], [8.88, 3.452, 8.729], [8.006, 2.041, 3.109], [0.277, 8.73, 7.168], [0.435, 5.332, 5.885], [5.356, 8.225, 10.578]], "O": [[10.6, 10.471, 0.851], [4.834, 3.404, 6.187], [9.422, 5.02, 5.118], [8.017, 0.309, 2.015], [9.115, 7.72, 0.567], [10.029, 5.246, 10.513], [3.095, 1.122, 9.475], [9.798, 7.315, 8.532], [7.305, 10.687, 6.625], [7.419, 3.893, 3.837], [6.27, 2.152, 1.7], [0.251, 9.772, 9.203], [2.4, 4.804, 5.419], [7.335, 4.846, 7.183], [9.206, 5.401, 2.122], [6.209, 4.987, 1.154], [9.455, 1.66, 4.796], [1.818, 10.841, 7.116], [3.048, 9.599, 3.229], [7.017, 7.109, 9.798], [10.103, 2.419, 2.406], [9.334, 8.753, 3.593], [7.113, 9.689, 0.322], [3.642, 3.295, 0.369], [2.627, 1.155, 1.613], [5.327, 9.613, 9.068], [1.717, 5.033, 9.356], [8.633, 10.506, 9.093], [10.06, 7.497, 5.733], [9.165, 2.354, 10.56], [3.177, 6.003, 2.135], [0.948, 2.12, 10.533], [1.135, 2.905, 4.409], [3.828, 3.579, 3.579], [4.698, 6.454, 7.245], [10.389, 1.673, 8.216], [5.126, 10.927, 1.851], [7.74, 2.179, 7.474], [7.335, 4.367, 9.877], [4.971, 0.991, 7.572], [1.288, 8.657, 5.115], [1.005, 4.748, 1.366], [6.282, 1.208, 10.384], [6.387, 1.647, 4.472], [2.485, 9.52, 0.236], [4.167, 9.618, 6.163], [10.018, 10.066, 6.223], [4.888, 3.665, 8.989], [0.674, 6.278, 3.92], [7.104, 6.514, 3.844], [2.677, 2.705, 7.104], [0.864, 7.205, 10.459], [0.73, 0.217, 3.698], [4.435, 7.28, 4.153], [6.338, 9.441, 4.469], [4.247, 6.389, 10.001], [1.014, 6.695, 7.46], [10.265, 4.788, 7.787], [0.652, 8.252, 2.429], [7.329, 7.795, 6.704], [3.615, 1.218, 4.806], [5.411, 7.705, 1.512], [2.557, 8.5, 8.684]]}}, "structure_relaxed_by_dft": {"cubic_cell_side_angstrom": 10.971, "positions_angstrom": {"Al": [[3.253, 3.167, 5.27], [0.072, 5.854, 9.004], [10.814, 7.951, 4.149]], "Ge": [[2.625, 1.888, 0.029], [4.336, 2.648, 7.708], [8.377, 5.338, 3.7], [6.555, 0.349, 0.904], [1.449, 8.756, 10.016], [10.874, 1.795, 3.864]], "In": [[7.934, 5.83, 0.305], [5.825, 3.271, 10.921], [8.77, 6.237, 6.852], [4.456, 1.719, 2.844], [6.664, 0.172, 8.595], [2.291, 10.515, 5.073], [10.841, 6.594, 1.28], [3.544, 10.239, 8.129], [8.932, 9.45, 1.695], [5.418, 7.848, 5.892], [9.115, 0.759, 6.756], [2.913, 6.342, 8.124], [6.909, 3.273, 5.8], [5.97, 5.572, 8.589], [5.505, 0.139, 5.537], [2.459, 7.52, 3.581], [10.484, 3.427, 0.614], [5.294, 5.871, 2.748], [1.979, 4.537, 3.199], [2.787, 5.309, 0.102], [8.285, 9.041, 5.383], [1.473, 10.271, 1.88], [5.079, 9.085, 2.869], [10.103, 0.534, 10.119], [1.367, 1.658, 8.182], [8.591, 8.506, 9.563], [8.831, 3.428, 8.72], [7.955, 2.031, 3.091], [0.302, 8.645, 7.145], [0.455, 5.186, 5.821], [5.345, 8.212, 10.548]], "O": [[10.58, 10.471, 0.876], [4.859, 3.401, 6.176], [9.392, 4.945, 5.097], [7.976, 0.283, 2.023], [9.125, 7.695, 0.539], [9.988, 5.193, 10.439], [3.087, 1.172, 9.427], [9.807, 7.244, 8.49], [7.261, 10.621, 6.6], [7.356, 3.891, 3.809], [6.248, 2.145, 1.69], [0.171, 9.676, 9.214], [2.461, 4.832, 5.356], [7.324, 4.811, 7.157], [9.182, 5.371, 2.103], [6.216, 4.963, 1.176], [9.378, 1.653, 4.824], [1.778, 10.858, 7.11], [3.043, 9.571, 3.23], [7.007, 7.107, 9.746], [10.04, 2.42, 2.423], [9.304, 8.73, 3.562], [7.083, 9.655, 0.285], [3.623, 3.316, 0.395], [2.609, 1.163, 1.619], [5.267, 9.573, 9.023], [1.727, 4.962, 9.284], [8.596, 10.49, 9.041], [9.982, 7.466, 5.679], [9.068, 2.32, 10.561], [3.162, 6.013, 2.11], [0.921, 2.118, 10.504], [1.052, 2.983, 4.457], [3.848, 3.583, 3.543], [4.689, 6.402, 7.168], [10.334, 1.692, 8.202], [5.091, 10.871, 1.829], [7.673, 2.143, 7.486], [7.298, 4.37, 9.843], [4.929, 0.988, 7.536], [1.282, 8.614, 5.108], [1.007, 4.705, 1.342], [6.212, 1.21, 10.333], [6.342, 1.637, 4.442], [2.499, 9.504, 0.189], [4.123, 9.589, 6.145], [9.992, 10.002, 6.239], [4.85, 3.695, 8.972], [0.652, 6.236, 3.88], [7.106, 6.525, 3.856], [2.671, 2.759, 7.064], [0.927, 7.116, 10.443], [0.736, 0.255, 3.707], [4.435, 7.24, 4.152], [6.324, 9.39, 4.465], [4.218, 6.411, 9.929], [1.003, 6.588, 7.374], [10.238, 4.7, 7.735], [0.668, 8.234, 2.421], [7.313, 7.762, 6.742], [3.575, 1.255, 4.795], [5.446, 7.651, 1.513], [2.453, 8.458, 8.555]]}}, "run_times": ["melt and quench on the learned potential PET-MAD-S 1.6 (with VASP's single points, to correct its pressure), 6 runs (98 to 103 atoms): 2,551 to 5,616 s each on 16 vCPUs (AMD EPYC).", "r²SCAN+rVV10 relaxation in VASP, 6 runs (98 to 103 atoms): 1,287 to 4,546 s each on 16 vCPUs (AMD EPYC, Intel Xeon).", "r²SCAN response to a field in VASP, 4 runs (98 to 103 atoms): 1,650 to 3,557 s each on 16 vCPUs (AMD EPYC).", "r²SCAN+rVV10 force constants in VASP, 4 runs (98 to 103 atoms): 1,112 to 2,415 s each on 16 vCPUs (AMD EPYC, Intel Xeon).", "r²SCAN+rVV10 elastic constants in VASP, 6 runs (98 to 103 atoms): 2,043 to 4,001 s each on 16 vCPUs (AMD EPYC).", "HSE06 levels in VASP, 4 runs (98 to 103 atoms): 177 to 411 s each on 16 vCPUs (AMD EPYC).", "r²SCAN optical spectrum in VASP, 4 runs (98 to 103 atoms): 1,453 to 2,501 s each on 16 vCPUs (AMD EPYC)."]}